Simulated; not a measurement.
{"formula": "Nb7P4", "space_group": "C2/m", "property": "electron–phonon coupling and superconductivity", "method": {"name": "Harmonic phonons and their coupling to the electrons by linear response in PBEsol, without spin–orbit coupling, and then the isotropic Eliashberg equations, with an assumed μ* of 0.13, the conventional value (arXiv:cond-mat/9604124), which we take at the phonons' root mean square energy", "program": "dft", "known_error": "In our tests on 33 superconductors, which were without spin–orbit coupling, it missed the measured transition temperatures by a factor of about two on average, and 19 values of λ that are inferred from experiment by a factor of 1.4."}, "notes": ["The mesh of phonons stands for a supercell 11 Å wide. The electrons' smearing of 0.4 eV, with which the phonons were calculated, can hide a weak charge-density wave. For the sums over the Fermi surface, the phonons and their coupling were interpolated onto a much denser mesh.", "Our own script gets the gap at 0 K, which is Δ and not 2Δ, from the isotropic transition by Mitrović's fit, the coherence length from that gap, and the penetration depth from λ and the plasma energy, as means over directions for a crystal without defects.", "It's in PBEsol since the DFT code's linear response in r²SCAN, as we've set it up, could have outlasted the time that we give a run."], "values": {"electron_phonon_coupling_lambda": 0.54, "lambda_by_the_element_that_moves": {"Nb": 0.43, "P": 0.11}, "three_lowest_branches_share_of_lambda_percent": 12, "most_strongly_coupled_share_of_the_zone_that_gives_half_of_lambda_percent": 45, "superconducting_temperature_K": 2.3, "superconducting_temperature_at_other_mu_star_K": {"0.10": 3.6, "0.16": 1.3}, "superconducting_temperature_anisotropic_K": 2.3, "superconducting_temperature_by_mcmillans_formula_K": 2.5, "superconducting_temperature_by_allen_and_dynes_formula_K": 2.6, "superconducting_gap_meV": 0.35, "gap_spread_percent": 32, "london_penetration_depth_nm": 96, "coherence_length_nm": 100, "sommerfeld_coefficient_with_phonon_enhancement_mJ_per_K2_per_mol_of_formula_units": 21, "states_of_both_spins_at_fermi_level_per_eV_per_atom": 0.53, "plasma_energy_eV": 2.6, "root_mean_square_fermi_speed_1e6_m_per_s": 0.27, "coupling_weighted_logarithmic_mean_phonon_energy_meV": 21, "coupling_weighted_root_mean_square_phonon_energy_meV": 25, "lambda_times_mean_square_phonon_energy_meV2": 330, "phonon_energy_below_which_half_of_lambda_lies_meV": 20, "highest_phonon_energy_meV": 56}, "structure": {"cell": {"a": 14.994, "b": 3.451, "c": 13.877, "beta": 104.83}, "sites": [["Nb", "2a", 0, 0, 0], ["Nb", "2d", 0, 0.5, 0.5], ["Nb", "4i", 0.0035, 0, 0.6652], ["Nb", "4i", 0.175, 0, 0.5408], ["Nb", "4i", 0.1951, 0, 0.3119], ["Nb", "4i", 0.2096, 0, 0.8], ["Nb", "4i", 0.3375, 0, 0.0276], ["Nb", "4i", 0.4314, 0, 0.8276], ["P", "4i", 0.0641, 0, 0.8494], ["P", "4i", 0.1741, 0, 0.1123], ["P", "4i", 0.3694, 0, 0.3358], ["P", "4i", 0.3737, 0, 0.602]], "relaxed_in": "r²SCAN", "starting_structure": "a measured one from the Crystallography Open Database"}, "ground_state": {"method": "r²SCAN", "program": "dft", "energy_above_hull_meV_per_atom": 0, "magnetic_order": "none"}, "notes_on_the_results": {"notes": ["The values aren't for the structure given, but for the one to which it relaxes again in PBEsol, where its volume is 2.3% smaller.", "The anisotropic transition temperature is from equations that let the gap vary over the Fermi surface, and follow the density of states away from the Fermi level. At a quarter of that temperature, the middle 90% of the states at the Fermi level have gaps of 0.29 to 0.41 meV, a spread of 32% of their mean.", "With an eighth of the points on the mesh for the Fermi surface, λ comes out within 1%, and the transition within 0.1 K. The full mesh's density of states is within 3% of the converged one. The phonons' own mesh wasn't refined. The phonons were calculated directly at none of the wavevectors that would double the primitive cell, so an instability there could be missed."]}, "run_times": {"this_property": ["PBEsol single point (22 atoms, 40 k-points): 13 s on 4 vCPUs (Intel Xeon).", "PBEsol single point (22 atoms, 324 k-points): 15 s on 16 vCPUs (AMD EPYC).", "PBEsol relaxation (22 atoms, 144 k-points, 5 steps): 13 s on 16 vCPUs (AMD EPYC).", "PBEsol DFPT electron–phonon coupling with its ground state, Boltzmann resistivity and Eliashberg equations (22 atoms, 135 k-points, 5-point q-mesh, 2,560-point fine k- and q-mesh): 3.6 h on 60 vCPUs (Intel Xeon).", "Together these used 215 vCPU-hours."]}}